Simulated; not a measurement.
{"formula": "HoRh2", "space_group": "Fd-3m", "property": "a structure, formation energy and energy above competing phases from up to four learned potentials", "method": {"name": "a look by learned potentials, starting from the crystal as relaxed in r²SCAN", "program": "UPET 0.3.1; MACE 0.3.16; ASE 3.30", "run_in": "the learned potential PET-OMat", "as_run": ["Learned potentials relaxed the crystal again, with its symmetry kept, so the structure and all values here come from their relaxations and not from DFT's. They give no moments and no gap. This is PET-OMat's structure."], "in_general": "Up to four learned potentials, and not DFT, relax the crystal, its elements and its likeliest competing phases: PET-MAD 1.6 and PET-OMATPES, which learned r²SCAN, and PET-OMat and MACE-MPA-0, which learned PBE. The first that suits it gives the values. None has dispersion or tells magnetic orders apart. For nine in ten dense, nonmagnetic crystals, volume was within 1% of r²SCAN's, and energy above competing phases within 25 meV per atom. ASE relaxes each structure, and our own scripts compare their energies. A gas is taken as a solid, with a fixed correction to r²SCAN's gas in the potentials that learned that functional.", "caveats": ["PET-OMat learned PBE, so this tool's usual accuracy against r²SCAN doesn't hold here. In our tests its volumes were typically 2% larger than r²SCAN's, and its formation energies up to 0.3 eV per atom higher, though most of that cancelled in the energy above competing phases.", "Our PAW files hold the 4f electrons of Ho in the core, as those of a trivalent ion, so its 4f moments and levels are left out unless a method treats that shell by name."]}, "notes": ["potential | learned from | space group | volume (Å³ per atom) | formation energy (eV per atom) | height above the lowest mixture (meV per atom)", "PET-MAD is left out, since it didn't learn Ho soundly. PET-OMATPES is left out, since it learned Ho with 4f in the valence, where our DFT holds it in the core.", "PET-OMat learned PBE, so this tool's usual accuracy against r²SCAN doesn't hold here. In our tests its volumes were typically 2% larger than r²SCAN's, and its formation energies up to 0.3 eV per atom higher, though most of that cancelled in the energy above competing phases.", "Fixed settings of the potentials' relaxations of a crystal and its competing phases, unless a run says otherwise: BFGS moves the atoms and the cell together, in steps of up to 0.15 Å, until the forces are under 0.003 eV/Å or ten energies in a row lie within 0.04 meV per atom. It stops after 300 steps, or fewer in a cell of over 20 atoms, and has then settled only if its energy moved by under 2 meV per atom in the last fifth of those steps."], "structure": {"origin_choice": 2, "cell": {"a": 7.461}, "sites": [["Ho", "8a", 0.125, 0.125, 0.125], ["Rh", "16d", 0.5, 0.5, 0.5]], "relaxed_in": "r²SCAN", "starting_structure": "a measured one from the Crystallography Open Database"}, "values": {"volume_in_a_learned_potential_at_its_own_relaxed_structure_in_Å³_per_atom": 17.71, "formation_energy_in_a_learned_potential_at_its_own_relaxed_structures_in_eV_per_atom": -0.751, "energy_above_competing_phases_in_a_learned_potential_at_its_own_relaxed_structures_in_meV_per_atom": -75}, "notes_on_the_results": {"notes": ["Learned potentials relaxed the crystal again, with its symmetry kept, so the structure and all values here come from their relaxations and not from DFT's. They give no moments and no gap. This is PET-OMat's structure.", "Relaxed HoRh₂: space group Fd-3m, 6 atoms in the primitive cell, 17.71 Å³ per atom, 11.59 g/cm³", "{\"group\": \"Fd-3m\", \"origin\": 2, \"cell\": {\"a\": 7.518}, \"sites\": [[\"Ho\", \"8a\", 0.125, 0.125, 0.125], [\"Rh\", \"16d\", 0.5, 0.5, 0.5]]}", "Neighbours: Ho has 12 Rh at 3.12 Å and 4 Ho at 3.26 Å. Rh has 6 Rh at 2.66 Å and 6 Ho at 3.12 Å [icosahedron].", "PET-OMat | PBE | Fd-3m | 17.71 | −0.751 | −75", "MACE-MPA-0 | PBE | Fd-3m | 18.05 | −0.763 | −72", "Each potential's energies are on its own scale. It relaxed the elements too, and the listed phases that were likeliest to compete: 3 compounds of other formulas. In PET-OMat the energy above these competing phases is −75 meV per atom, which is the height above the mixture.", "In each potential, the lowest mixture is 67% HoRh₃ (structure by analogy, space group P6_3/mmc) and 33% HoRh (from the Materials Project, space group Pm-3m), by atoms.", "Relaxing the crystal took 3 steps in PET-OMat and 3 steps in MACE-MPA-0."]}, "run_times": {"this_calculation": ["The learned potentials MACE-MPA-0 and PET-OMat, relaxation in each, 7 runs: from 6 s (6 atoms) to 15 s (24 atoms) on 4 vCPUs, summing to 70 s.", "The learned potentials MACE-MPA-0, PET-MAD, PET-OMat and PET-OMATPES, relaxation in each (1 atom): 22 s on 4 vCPUs (AMD EPYC).", "Together these used 6.1 vCPU-minutes."]}}